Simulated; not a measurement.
{"formula": "As4S4", "space_group": "C2/c", "property": "electric field gradients and quadrupole couplings", "method": {"name": "r²SCAN+rVV10", "program": "dft", "known_error": "In our tests on 74 crystals, 83 quadrupole couplings of various elements lay typically 10% from the measured ones, and within 25% four times in five, though small ones can be far off."}, "notes": ["The gradients are for atoms at rest. Vzz is the tensor's principal value of largest size. A coupling is the size of eQVzz/h, for the isotope's tabulated quadrupole moment Q (Stone, IAEA, INDC(NDS)-0833, 2021). A site's number counts its element's sites in the structure's order."], "caution": "The crystal's structure or ground state is in some doubt; see the notes after the results.", "values": {"sites": {"As1": {"Vzz_1e21_V_per_m2": -23.2, "asymmetry": 0.43, "Vzz_axis": "at 65° to its shortest bond (to S)", "isotope": "75As", "quadrupole_coupling_size_MHz": 175, "highest_NQR_line_MHz": 89.9}, "As2": {"Vzz_1e21_V_per_m2": -22.9, "asymmetry": 0.48, "Vzz_axis": "at 66° to its shortest bond (to S)", "isotope": "75As", "quadrupole_coupling_size_MHz": 172, "highest_NQR_line_MHz": 89.2}, "S1": {"Vzz_1e21_V_per_m2": -19.3, "asymmetry": 0.63, "isotope": "33S", "quadrupole_coupling_size_MHz": 32.3, "highest_NQR_line_MHz": 17.2}, "S2": {"Vzz_1e21_V_per_m2": -19.3, "asymmetry": 0.64, "isotope": "33S", "quadrupole_coupling_size_MHz": 32.4, "highest_NQR_line_MHz": 17.3}, "S3": {"Vzz_1e21_V_per_m2": -19.3, "asymmetry": 0.64, "isotope": "33S", "quadrupole_coupling_size_MHz": 32.5, "highest_NQR_line_MHz": 17.3}}}, "structure": {"cell": {"a": 9.956, "b": 9.287, "c": 8.893, "beta": 102.72}, "sites": [["As", "8f", 0.0027, 0.2048, 0.4462], ["As", "8f", 0.1622, 0.4038, 0.3735], ["S", "4e", 0, 0.0528, 0.25], ["S", "4e", 0, 0.5564, 0.25], ["S", "8f", 0.2015, 0.3047, 0.1587]], "relaxed_in": "r²SCAN+rVV10", "starting_structure": "a measured one from the Crystallography Open Database"}, "ground_state": {"method": "r²SCAN+rVV10", "program": "dft", "energy_above_hull_meV_per_atom": 0, "magnetic_order": "none"}, "notes_on_the_results": {"notes": ["By Löwdin's projections, As1's p orbital along the axis of Vzz holds 1.25 electrons, and the two across it 0.85 each on average; As2's p orbital along the axis of Vzz holds 1.25 electrons, and the two across it 0.85 each on average. These counts move charge from anions to cations, so they compare only between sites with like neighbours, and to about 0.03 electron. In our tests such counts followed large changes of a gradient, but not always those of about 10%.", "The remaining notes are on the crystal's structure and ground state.", "In our tests on crystals of molecules, so narrow a gap in r²SCAN+rVV10 was typically 25 to 40% narrower than HSE06's, which may itself be too narrow."]}, "run_times": {"this_property": ["r²SCAN+rVV10 single point with electric field gradients (16 atoms, 120 k-points): 13 s on 16 vCPUs (AMD EPYC).", "r²SCAN+rVV10 single point (16 atoms, 120 k-points): 19 s on 16 vCPUs (AMD EPYC).", "Together these used 8.5 vCPU-minutes."]}}